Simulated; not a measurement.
{"formula": "LaAuZnAl2", "space_group": "I-4m2", "property": "optical response and colour of a metal", "method": {"name": "r²SCAN", "program": "dft", "known_error": "In our tests on 21 metals, its reflectance near 633 nm missed the measured one by 4 percentage points in the median, but by 19 to 28 in copper, TiN and AuAl₂, and in an earlier test by 38 in VN."}, "notes": ["The spectrum is that of independent particles, without local fields or spin–orbit coupling. The free electrons' damping isn't calculated, but taken as 0.1 eV. The transitions between bands are smeared by 0.1 eV, and their lifetimes, which would smooth peaks and dips, are left out.", "A reflectance is a flat surface's at normal incidence, and the colour is that of its mirror reflection in daylight. They and ε are means over polarisations. The film is free-standing and has that mean ε, and the sunlight is AM1.5G. The sphere is far smaller than the wavelength, and a value for a range is a mean over photon energy. The dip is the lowest clear local minimum from 390 to 750 nm, and its place is only rough.", "r²SCAN puts the filled d bands of Au too high, so any transitions from them begin too low, in a true metal by some tenths of an eV. r²SCAN misplaces the f levels of La, so the transitions from or to them are unreliable.", "The lowest plasmon is taken as the first energy at which ε₁ rises through zero with an ε₂ under 2, or under 5 if that zero is sharp. The strongest peak of energy loss can lie far higher. Over 8 eV ε₁ often grazes zero, so the plasmon can be many eV wide, and another zero could have counted. Its energy hasn't been tested against measurement."], "values": {"unscreened_plasma_energy_of_free_electrons_eV": 5.42, "least_unscreened_plasma_energy_over_polarisations_eV": 5.26, "polarisation_of_plasmon_and_onset": "none, as they are those of the mean ε", "lowest_plasmon_eV": 13.11, "interband_onset_eV": null, "reflectance_percent": {"450 nm": 57, "550 nm": 55, "633 nm": 51, "650 nm": 49}, "permittivity_at_633_nm": {"ε1": 3.7, "ε2": 20}, "dip_in_reflectance": {"wavelength_nm": 670, "reflectance_percent": 48}, "interband_ε2": {"0.5 eV": 48, "0.75 eV": 26, "1 eV": 21, "1.25 eV": 21, "1.5 eV": 16, "2 eV": 21, "3 eV": 9.9, "5 eV": 7.2}, "colour_CIELAB": {"L*": 79, "a*": -1, "b*": -1, "C*": 1}, "sunlight_absorbed_by_an_opaque_piece_percent": 40, "daylight_through_a_10_nm_film_percent": 22, "width_of_hyperbolic_range_eV": 0.0, "absorption_of_a_small_sphere_in_water_um2_per_um3": {"400 to 700 nm": 18, "700 to 1350 nm": 7.1}, "mean_interband_ε2_from_800_to_2500_nm": 24}, "structure": {"cell": {"a": 4.414, "c": 10.557}, "sites": [["La", "2a", 0, 0, 0], ["Au", "2c", 0, 0.5, 0.25], ["Zn", "2d", 0, 0.5, 0.75], ["Al", "4e", 0, 0, 0.3767]], "relaxed_in": "r²SCAN", "starting_structure": "a calculated one from the Alexandria database"}, "ground_state": {"method": "r²SCAN", "program": "dft", "energy_above_hull_meV_per_atom": 64, "magnetic_order": "none"}, "notes_on_the_results": {"notes": ["The free electrons' plasma energy is 5.42 eV (5.3 across c and 5.7 along c). The mean ε₁ first rises through zero at 1.77 eV, but with an ε₂ of 16 that is too damped to count as a plasmon. The lowest zero that is sharp, or has little loss, is the plasmon at 13.11 eV.", "Up to 8 eV, the mean ε₂ of the transitions between bands has a local peak of 22 at 2.1 eV. It is already over 1 at 0.3 eV, the lowest energy that is looked at, so no onset is given. A clear window, in which it stays under 1 just above the plasmon, is looked for only where the plasmon lies under 5 eV.", "At 633 nm, by axis, ε is 5.7 + 23i across c and −0.31 + 13i along c. Depending on the polarisation, it reflects 53% across c and 47% along c, a contrast of 6 points.", "The absorption of a small sphere of it in water has no strong, clear peak between 0.5 and 5 eV, but rises to 70 μm² per μm³ by 5 eV. The sphere's plasmon needs ε₁ near −3.5 and a small ε₂.", "From 2.90 eV to 3.43 eV, ε₁ is negative for one polarisation and positive for another, and that is the widest of several such stretches. But to count as hyperbolic it has to be larger in size than ε₂ in both, and no such range is 0.05 eV wide. Within that stretch it comes nearest at 3.00 eV, where ε is −4.2 + 9.8i across c and 0.98 + 10i along c."]}, "run_times": {"this_property": ["r²SCAN single point with independent-particle optics (5 atoms, 576 k-points, 67 bands, k·p interpolation between the k-points): 46 s on 4 vCPUs (AMD EPYC)."]}}